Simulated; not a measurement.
{"reaction": "BMe2(NiPr2) → BMe2 + NiPr2", "what": "Loss of NiPr2 from (diisopropylamino)dimethylborane as a radical, in the gas", "ligands": {"Me": "methyl", "NiPr2": "diisopropylamido"}, "about": "Each species is calculated as one uncharged molecule in vacuum, in its lowest form found, whatever its form in a real solid, liquid or vapour. Molecules are chosen to fill series, and some have never been made.", "series": ["Loss of NiPr2 from MMe2(NiPr2) as a radical, in the gas", "Loss of X from BMe2X as a radical, in the gas", "Loss of NiPr2 from B(NiPr2)Z2 as a radical, in the gas"], "method": {"program": "The DFT code, in Gaussian basis sets, with all electrons and scalar relativity (X2C).", "structures": "Shapes, conformers and spins were searched with the learned potential OrbMol-v2. The lowest few of each spin were then relaxed in PBE0-D3(BJ), which also gave the harmonic vibrations. That used x2c-TZVPPall on C and H, and the energies' basis on other atoms.", "energies": "Single points on those structures, each with a search for lower electronic states, in x2c-TZVPPall (quadruple zeta from K on) with added diffuse functions, and with no counterpoise correction. Open shells are unrestricted, and so is a singlet where that lowers it. Each species has the spin that is lowest in ωB97M-V, which is the main method. ωB97M(2) is a double hybrid.", "CCSD(T)": "On restricted Hartree–Fock orbitals, in x2c-TZVPPall, plus MP2's change on going to x2c-QZVPPall with added diffuse functions. Hf to Hg instead have cc-pwCVTZ-PP and cc-pwCVQZ-PP, with core potentials. The valence is correlated, with any shells just under it, and the rest is frozen. It isn't extrapolated to a complete basis.", "thermal_terms": "An ideal gas at 1 bar, of rigid rotors with PBE0-D3(BJ)'s unscaled harmonic vibrations. The entropy of modes under about 100 cm⁻¹ is damped by Grimme's formula. Only one conformer counts, so entropies and free energies of floppy molecules are rough. All the methods share these terms, and the spin–orbit shift.", "charges_and_bond_orders": "Intrinsic charges and spin populations come from the DFT code's own form of intrinsic atomic orbitals, and bond orders are Wiberg–Mayer indices in similar orbitals.", "spin_orbit_coupling": "Only degenerate radicals' first-order lowering is counted, from their PBE0 orbitals, or for a free atom from the DFT code's built-in PBE atom."}, "check_against_measurements": "This reaction counts as unchecked, as the check had too few cases like it. On 36 measured main-group bond enthalpies (nearly all to H, halogens or alkyls, and none of them to Ga or In), ωB97M-V is off by a mean of 10 kJ/mol (3.1%), and passes the marks that were set beforehand.", "check_of_the_search": "Of 139 random reactions that were searched again, with 2.5 times the effort and other random starts, 0 of 263 species and 2 of 32 saddles came out over 4 kJ/mol lower. The largest fall in a barrier was 41 kJ/mol (13%). The reaction enthalpies moved by a mean of 0.1 kJ/mol (0.04%). That leaves out 1 whose repeat hadn't ended.", "products_less_reactants": {"enthalpy_at_298_K_kJ_per_mol": {"ωB97M-V": 503.6, "PBE0-D3(BJ)": 478.9, "r²SCAN-D4": 456.6, "ωB97M(2)": 505.6, "CCSD(T)": 501.9}, "agreement": "The 5 values agree on its sign. They span 49 kJ/mol, or 10% of ωB97M-V's.", "its_parts_kJ_per_mol": {"ωB97M-V electronic energy": 524.6, "spin–orbit shift": 0.0, "PBE0-D3(BJ) zero-point energy": -25.7, "heating to 298 K": 4.7}, "PBE0-D3(BJ)_entropy_at_298_K_J_per_mol_K": 217, "ωB97M-V_Gibbs_energy_at_1_bar_kJ_per_mol": {"298 K": 439, "500 K": 395, "700 K": 352}, "D3(BJ)_dispersion's_part_of_PBE0's_value_kJ_per_mol": 21.2}, "the_broken_bond_in_PBE0-D3(BJ)": {"ligand": "NiPr2", "distances_Å": {"B–N": 1.407}, "bond_order": 1.36, "relaxed_force_constant_N_per_m": 603, "ligand's_intrinsic_charge_e": 0.01, "ligand's_Bader_charge_e": -0.71, "electronic_energy_to_part_the_unrelaxed_fragments_kJ_per_mol": 536, "their_relaxation_afterwards_kJ_per_mol": {"the rest": -15, "the ligand": -22}}, "ceilings_on_the_rate": {"method": "A rough ceiling, as no path was searched: the equilibrium constant, times the rate at which the two products would rejoin if every collision of hard spheres 5 Å across did so, and at most kT/h. A barrier to rejoining, a change of spin or the need to line up makes the real rate lower, perhaps by powers of ten. It's the forward rate alone, in the high-pressure limit, so a small molecule at a reactor's pressure can be far slower, and a surface far faster. The rates aren't checked against measurements, and an error of 10 kJ/mol changes one 8-fold at 300 °C. The methods share their entropies, whose error can be tenfold too, and isn't in the spread.", "200 °C": {"log10_of_the_rate_per_s": {"ωB97M-V": -34.4, "PBE0-D3(BJ)": -31.7, "r²SCAN-D4": -29.2, "ωB97M(2)": -34.6, "CCSD(T)": -34.2}, "spread_across_methods_in_powers_of_ten": 5.4, "in_ωB97M-V": {"set_by": "the products' parting", "ΔH_kJ_per_mol": 503, "log10_of_the_prefactor_of_exp(−ΔH/RT)_per_s": 21.2}}, "300 °C": {"log10_of_the_rate_per_s": {"ωB97M-V": -24.7, "PBE0-D3(BJ)": -22.5, "r²SCAN-D4": -20.5, "ωB97M(2)": -24.9, "CCSD(T)": -24.6}, "spread_across_methods_in_powers_of_ten": 4.5, "in_ωB97M-V": {"set_by": "the products' parting", "ΔH_kJ_per_mol": 503, "log10_of_the_prefactor_of_exp(−ΔH/RT)_per_s": 21.1}}, "400 °C": {"log10_of_the_rate_per_s": {"ωB97M-V": -18.0, "PBE0-D3(BJ)": -16.1, "r²SCAN-D4": -14.3, "ωB97M(2)": -18.1, "CCSD(T)": -17.8}, "spread_across_methods_in_powers_of_ten": 3.8, "in_ωB97M-V": {"set_by": "the products' parting", "ΔH_kJ_per_mol": 502, "log10_of_the_prefactor_of_exp(−ΔH/RT)_per_s": 21.0}}}, "species": [{"species": "BMe2(NiPr2)", "name": "(diisopropylamino)dimethylborane", "formula": "C8H20BN", "spin": "singlet", "starts_relaxed": {"by the learned potential": 32, "by DFT, until clearly higher": 1}, "in_PBE0-D3(BJ)": {"bonds_to_the_centre": [{"ligand": "Me", "count": 2, "distances_Å": {"B–C": 1.591}, "bond_order": 0.99, "relaxed_force_constant_N_per_m": 344, "ligand's_intrinsic_charge_e": -0.16}, {"ligand": "NiPr2", "count": 1, "distances_Å": {"B–N": 1.407}, "bond_order": 1.36, "relaxed_force_constant_N_per_m": 603, "ligand's_intrinsic_charge_e": 0.01}], "angles_degrees": {"C–B–C": [115], "C–B–N": [120, 125]}, "centre's_charge_e": {"intrinsic": 0.3, "Bader": 2.05}, "dipole_moment_D": 1.33, "highest_filled_level_eV": -6.82, "orbital_gap_eV": 6.6, "zero_point_energy_kJ_per_mol": 721.6, "entropy_at_298_K_J_per_mol_K": 464, "strongest_harmonic_infrared_bands_[cm⁻¹,km/mol]": [[1238, 91], [1333, 85], [1361, 137], [1520, 111], [3128, 103]], "atoms_Å": "B 0.000 0.000 0.000; C 1.245 -0.660 -0.738; H 1.369 -1.718 -0.482; H 2.190 -0.169 -0.485; H 1.137 -0.605 -1.823; C -1.116 0.582 -0.959; H -1.459 -0.220 -1.622; H -0.653 1.321 -1.624; H -1.995 1.043 -0.517; C -2.465 -0.122 2.015; C -1.148 0.621 2.195; C -1.281 2.125 1.996; N -0.055 0.038 1.405; C 1.027 -0.528 2.217; C 0.560 -1.701 3.069; C 1.740 0.528 3.052; H -2.849 -0.037 1.000; H -2.337 -1.182 2.237; H -3.220 0.280 2.696; H -0.870 0.483 3.242; H -0.332 2.621 2.204; H -1.576 2.380 0.980; H -2.034 2.530 2.677; H 1.758 -0.920 1.513; H 0.095 -2.468 2.447; H -0.162 -1.397 3.831; H 1.410 -2.150 3.588; H 1.087 0.964 3.812; H 2.108 1.336 2.418; H 2.592 0.084 3.571"}}, {"species": "BMe2", "name": "dimethylboron", "formula": "C2H6B", "spin": "doublet", "⟨S²⟩_in_ωB97M-V": 0.751, "starts_relaxed": {"by the learned potential": 16, "by DFT, until clearly higher": 1}, "in_PBE0-D3(BJ)": {"bonds_to_the_centre": [{"ligand": "Me", "count": 2, "distances_Å": {"B–C": 1.544}, "bond_order": 1.09, "relaxed_force_constant_N_per_m": 382, "ligand's_intrinsic_charge_e": -0.12}], "angles_degrees": {"C–B–C": [129]}, "centre's_charge_e": {"intrinsic": 0.25, "Bader": 1.37}, "centre's_intrinsic_spin_population": 0.91, "dipole_moment_D": 1.06, "highest_filled_level_eV": -4.94, "orbital_gap_eV": 4.09, "zero_point_energy_kJ_per_mol": 193.3, "entropy_at_298_K_J_per_mol_K": 291, "strongest_harmonic_infrared_bands_[cm⁻¹,km/mol]": [[1009, 20], [1174, 29], [1328, 125], [1450, 16], [3056, 39]], "atoms_Å": "B 0.000 0.000 0.000; C -0.591 -1.391 -0.316; H -1.678 -1.278 -0.183; H -0.285 -2.186 0.365; H -0.435 -1.714 -1.353; C 0.295 1.178 -0.953; H -0.325 1.179 -1.859; H 1.333 1.023 -1.287; H 0.269 2.165 -0.491"}}, {"species": "NiPr2", "name": "diisopropylaminyl radical", "formula": "C6H14N", "smiles": "CC(C)[N]C(C)C", "spin": "doublet", "⟨S²⟩_in_ωB97M-V": 0.754}], "run_times": ["search over shapes, conformers and spins, with the learned potential OrbMol-v2, 3 runs (9 to 30 atoms): 27 to 165 s each on 4 vCPUs (AMD EPYC).", "PBE0-D3(BJ) relaxations and vibrations, in the DFT code (30 atoms): 115 s on 16 vCPUs (AMD EPYC).", "single points in four functionals, with PBE0's charges and bond orders, in the DFT code (30 atoms): 106 s on 16 vCPUs (AMD EPYC).", "PBE0-D3(BJ) relaxations and vibrations, in the DFT code (9 atoms): 55 s on 4 vCPUs (AMD EPYC).", "single points in four functionals, with PBE0's charges and bond orders, in the DFT code (9 atoms): 56 s on 4 vCPUs (AMD EPYC).", "PBE0-D3(BJ) relaxations and vibrations, in the DFT code (21 atoms): 71 s on 8 vCPUs (AMD EPYC).", "single points in four functionals, with PBE0's charges and bond orders, in the DFT code (21 atoms): 65 s on 8 vCPUs (AMD EPYC).", "CCSD(T) in a triple-zeta basis, and MP2 in a quadruple-zeta one, in the DFT code (30 atoms): 32 s on one H200.", "CCSD(T) in a triple-zeta basis, and MP2 in a quadruple-zeta one, in the DFT code (9 atoms): 32 s on 8 vCPUs (AMD EPYC).", "CCSD(T) in a triple-zeta basis, and MP2 in a quadruple-zeta one, in the DFT code, in which at least one calculation stopped for want of memory (21 atoms): 104 s on 16 vCPUs (AMD EPYC).", "CCSD(T) in a triple-zeta basis, and MP2 in a quadruple-zeta one, in the DFT code (21 atoms): 586 s on 32 vCPUs (AMD EPYC).", "PBE0-D3(BJ) single points of the two unrelaxed fragments, in the DFT code (21 atoms): 13 s on 8 vCPUs (AMD EPYC)."]}